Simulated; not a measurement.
{"formula": "SrCaPbBr6", "space_group": "P4_2nm", "property": "relaxed structure and formation energy", "method": {"name": "r²SCAN+rVV10", "program": "dft"}, "notes": ["A learned potential took the relaxation's first steps, and DFT finished it. No distortion of lower symmetry was looked for, except any that an order of spins or orbitals brings, so the crystal may be unstable against one.", "The values with spin–orbit coupling rest on a further run, with no atom moved. All the others leave it out. In our tests on four compounds of Pb, formation energies lay 0.12 eV per atom below measured enthalpies on average without the coupling, and 0.03 below with it.", "The hull is built from a list of measured and predicted phases of these elements, in the same method. Most of those were relaxed by a learned potential and then loosely by DFT, which in a few left the potential's cell as it was.", "Without spin–orbit coupling, which lowers free atoms of Tl, Pb, Bi and Po, the cohesive energy is too high.", "A label such as Br1 counts that element's sites, in the structure's order.", "Our list of phases has no other structure of this formula, so none was compared.", "Without spin–orbit coupling, the gap in r²SCAN+rVV10 of a halide of Tl or Pb is typically about 10% too narrow.", "With spin–orbit coupling a gap in r²SCAN+rVV10 is usually too narrow, so it needn't be nearer the real one than the gap without."], "values": {"formation_energy_eV_per_atom": -1.88, "energy_above_hull_meV_per_atom": 45, "cohesive_energy_eV_per_atom": 3.67, "band_gap_eV": 4.37, "gap_is_direct": true, "least_direct_gap_eV": 4.37, "density_g_per_cm3": 4.13, "volume_Å3_per_atom": 36.36, "magnetic_order": "none", "formation_energy_with_spin_orbit_eV_per_atom": -1.845, "band_gap_with_spin_orbit_eV": 3.47, "least_direct_gap_with_spin_orbit_eV": 3.47, "dimensions_of_bonding": 3, "is_polar": true, "nearest_neighbours_Å": {"Ca–Br": 2.88, "Pb–Br": 3.01, "Sr–Br": 3.02}, "neighbours": {"Sr": "6 Br (2 at 3.02 and 4 at 3.03 Å) [SrBr₆ octahedron, angles 78 to 99°]", "Ca": "6 Br (2 at 2.88 and 4 at 2.89 Å) [CaBr₆ octahedron, angles 82 to 97°]", "Pb": "6 Br (2 at 3.01 and 4 at 3.02 Å) [PbBr₆ octahedron, angles 78 to 99°]", "Br1": "1 Ca at 2.88 Å, 1 Sr at 3.02 Å and 1 Pb at 3.02 Å", "Br2": "1 Ca at 2.89 Å, 1 Pb at 3.01 Å and 1 Sr at 3.03 Å", "Br3": "1 Ca at 2.89 Å, 1 Pb at 3.02 Å and 1 Sr at 3.03 Å"}, "lowest_mixture_of_other_formulas": [{"formula": "PbBr2", "space_group": "Pnma", "share_of_atoms": 0.333, "formation_energy_eV_per_atom": -1.055, "structure_is_from": "the Materials Project"}, {"formula": "SrBr2", "space_group": "P4/n", "share_of_atoms": 0.333, "formation_energy_eV_per_atom": -2.424, "structure_is_from": "the Materials Project"}, {"formula": "CaBr2", "space_group": "R-3m", "share_of_atoms": 0.333, "formation_energy_eV_per_atom": -2.298, "structure_is_from": "Alexandria"}], "energy_above_that_mixture_meV_per_atom": 45}, "structure": {"cell": {"a": 6.951, "c": 13.547}, "sites": [["Sr", "2a", 0, 0, 0], ["Ca", "2a", 0, 0, 0.3338], ["Pb", "2a", 0, 0, 0.6673], ["Br", "4c", 0.1932, 0.1932, 0.4938], ["Br", "4c", 0.1943, 0.1943, 0.1739], ["Br", "4c", 0.2056, 0.2056, 0.8332]], "relaxed_in": "r²SCAN+rVV10", "before_relaxation": {"source": "a calculated one from the Alexandria database", "space_group": "P4_2nm", "cell": {"a": 7.057, "c": 13.735}, "sites": [["Sr", "2a", 0, 0, 0], ["Ca", "2a", 0, 0, 0.3343], ["Pb", "2a", 0, 0, 0.668], ["Br", "4c", 0.1921, 0.1921, 0.4945], ["Br", "4c", 0.1931, 0.1931, 0.174], ["Br", "4c", 0.2045, 0.2045, 0.8335]]}}, "notes_on_the_results": {"notes": ["Through its 6 Br, Sr shares edges with 1 Ca and 1 Pb, and corners with 4 Ca and 4 Pb. Through its 6 Br, Ca shares edges with 1 Sr and 1 Pb, and corners with 4 Sr and 4 Pb. Through its 6 Br, Pb shares edges with 1 Sr and 1 Ca, and corners with 4 Sr and 4 Ca.", "The formation energy is relative to fcc Sr (ferromagnetic in r²SCAN+rVV10, unlike the real metal; the moments lower that metal by about 8 meV per Sr atom), fcc Ca, fcc Pb and solid Br₂.", "The CaBr₂ in the mixture lies 7 meV per atom below a measured form, which is in space group Pnnm (COD 4031227).", "No moments survive from a start with parallel spins.", "The band gap is direct, at R. The valence bands are as high at a point near k = (0.44, 0, 0), to within 0.01 eV. Here k is in the reciprocal axes of the conventional cell."], "on_the_method": {"known_error": "On compounds with a large volume per atom in our tests, it missed measured formation enthalpies by 0.06 eV per atom and volumes by 1.7% on average. Its competing phases and elements may have used any of our builds. Put on one zero, their energies agreed within 0.13 meV per atom in nine of ten, but about one magnetic run in fifty ended in another state."}}, "run_times": {"relaxation_and_ground_state": ["The learned potential PET-MAD, first guess at the structure, which DFT may not use (18 atoms): 11 s on 4 vCPUs (Intel Xeon).", "r²SCAN+rVV10 single point, 2 runs (18 atoms): 9 s (8 k-points) and 27 s (16 k-points, spin-polarised) on 4 vCPUs (Intel Xeon).", "r²SCAN+rVV10 relaxation, 2 runs (18 atoms): 7 s (64 k-points, 2 steps) and 22 s (16 k-points, 5 steps) on 16 vCPUs.", "r²SCAN+rVV10 single point with band energies, 3 runs (18 atoms, 16 k-points): from 8 s (bands at 11 k-points) to 11 s (bands at 14 k-points) on 16 vCPUs, summing to 28 s.", "r²SCAN+rVV10 single point with band energies (18 atoms, 16 k-points, bands at 6 k-points): 21 s on 4 vCPUs (Intel Xeon).", "r²SCAN+rVV10+SOC single point with band energies, 2 runs (18 atoms, 8 k-points): 11 s (with a search for the band edges over many further k-points) and 42 s (bands at 11 k-points) on 16 vCPUs (AMD EPYC).", "Together these used 34 vCPU-minutes."]}}